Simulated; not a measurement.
{"material": "amorphous SiO₂/largely crystalline HfO₂ with an oxide layer of 50% Dy and 50% Mg", "family": "dipole layers between amorphous silica and largely crystalline hafnia", "design": {"dopant": "Mg", "codopant": "Dy", "share": 50}, "added_cations_1e14_per_cm2": {"Dy": 3.63, "Mg": 3.63}, "method": "Learned potentials made this structure. NEP89 quenched the two films, and PET-MAD relaxed them, and then, with every mass set to 25 u, melted the middle of the stack at 5000 K, held it at 3200 K for 4.5 ps, cooled it to 1400 K in 9 ps and then to 100 K, and relaxed it. r²SCAN in our DFT code at 500 eV (PAW, Γ point, dipole correction) then relaxed it for up to 12 steps, towards 0.12 eV/Å. Atoms tagged 0 stayed where the potentials put them, and those tagged 2 moved as one body. The undoped stacks' and crystalline oxides' values were calculated beforehand in our DFT code, with the same PAW files. A threshold shift is the vacuum step of a blank, which is the same stack with a layer of HfO₂, less this stack's. The learned potential is poor for open 4f shells, so it melted Y in place of Dy, and only the DFT relaxation tells the two apart. There Dy is trivalent, with its 4f electrons held in the core, so their levels are left out of the gap.", "check_against_measurements": "This method missed its check: for six elements, differences between mean shifts were 0.32 V off, where 0.25 was allowed and predicting no change gives 0.44. That supports a large change's direction, and not its size. The other quantities are unchecked. Measured with Dy alone, in other stacks: about −0.25 V from a 1 nm cap, of which an unknown share reached the interface (Van Elshocht et al., Journal of Vacuum Science and Technology B 27, 209, 2009).", "limits": "There is no silicon channel, gate metal or fixed charge, and the layer was put at the interface by hand. The potentials have no explicit long-range electrostatics. PET-MAD's energies favour large dipoles more than r²SCAN's do, so it probably exaggerates differences between layers. The slab's free faces can set its gap. The melt's height is fixed by an assumed volume for each oxide, which the added thickness mostly repeats.", "note": "This is one small glass. Its step scatters from glass to glass by 0.6 to 1.2 V, depending on the layer, so only the mean of many is a prediction. A state's shares are as our DFT code divides it among the atoms, and another division would give other shares.", "caution": "Some of these results are doubtful; see the notes after them.", "zero_of_the_shifts": "The blank only adds HfO₂ to HfO₂, which should shift nothing, yet its vacuum step lies 0.26 ± 0.05 V from that of the stack with no layer, for an unknown cause. So the zero of these shifts is unsure by about that much, and those from the blank were mostly more negative than the measured ones.", "threshold_shift_of_all_cells_V": {"mean": -0.388, "standard_error": 0.078, "cells": 128, "mean_from_the_stack_with_no_layer": -0.124}, "r2SCAN": {"vacuum_step_hafnia_less_silica_eV": -1.201, "slab_gap_eV": 4.5, "highest_filled_state_shares": {"O": 0.95, "Si": 0.0, "Hf": 0.05, "Dy": 0.0, "Mg": 0.0}, "lowest_empty_state_shares": {"O": 0.61, "Si": 0.04, "Hf": 0.11, "Dy": 0.11, "Mg": 0.13}, "threshold_shift_V": -0.726, "largest_force_left_eV_per_angstrom": 0.12, "dopants": {"Dy": {"effective_coordination_number": 5.01, "oxygen_bond_angstrom": 2.214, "share_of_its_oxygens_on_Si": 0.24, "share_of_its_oxygens_on_Hf": 0.82}, "Mg": {"effective_coordination_number": 4.17, "oxygen_bond_angstrom": 1.999, "share_of_its_oxygens_on_Si": 0.25, "share_of_its_oxygens_on_Hf": 0.75}}, "Si_O_Si_bridges": 43, "oxygens_on_one_Si": 10, "O_O_bonds": 0}, "structure_from_the_learned_potentials": {"cell_angstrom": [10.5, 10.5, 29.0], "elements": "O O O O Si O O Si Si Si O O Si O O O O Si Si O O O O O Si Si O Si O O O O O Si Si Si O Si Si Si Si O O O O O O Si O O O O O O O O O O Si Si Si O O Si O O Si O O O Si O O O O O Hf O O Hf O O O O Hf O O O O O O O Hf O Hf O Hf O O Hf O O Hf Hf Hf Hf O Hf Hf O O Hf O O Hf O O O O O O Hf Hf O Hf O O O O O Hf Hf Hf O O Hf O Hf O O Hf O O O O O O O O Dy Mg Dy Mg O O Dy O Mg Dy O O Mg", "tags": "101101000001100010010001011001010111111110001101100101011110111010010001211112222122122111112211122211121112211212122121211121121212222212211222111111111111111111", "positions_angstrom": [[2.755, 6.682, 10.449], [8.428, 9.501, 7.566], [1.325, 2.674, 9.696], [1.574, 8.36, 14.91], [6.46, 1.243, 6.09], [8.294, 7.139, 11.789], [7.334, 5.438, 5.807], [0.918, 10.482, 6.604], [5.293, 10.36, 8.335], [8.407, 6.592, 6.265], [3.147, 2.494, 6.173], [2.603, 4.202, 19.701], [6.98, 7.96, 11.273], [2.041, 4.934, 6.143], [6.105, 4.55, 8.056], [6.341, 0.931, 7.682], [5.125, 10.289, 9.977], [0.314, 2.493, 8.417], [7.405, 8.448, 8.262], [1.62, 0.195, 10.071], [0.814, 1.424, 7.326], [8.409, 8.034, 5.435], [5.873, 8.886, 7.873], [4.69, 5.043, 10.362], [0.693, 5.272, 7.011], [5.313, 10.333, 11.602], [5.534, 1.377, 12.035], [3.574, 0.929, 6.218], [9.287, 2.164, 8.81], [5.425, 2.736, 9.781], [3.861, 0.274, 7.694], [4.037, 10.006, 12.598], [2.281, 0.068, 5.706], [0.599, 9.648, 9.379], [5.087, 4.631, 16.913], [9.786, 6.385, 11.937], [9.813, 5.01, 12.719], [1.25, 6.704, 9.781], [9.112, 1.232, 10.147], [0.659, 8.684, 13.591], [2.657, 0.304, 13.058], [7.872, 6.982, 7.757], [10.147, 10.115, 5.655], [5.003, 0.852, 5.42], [6.529, 9.338, 12.112], [0.789, 8.227, 10.016], [0.218, 3.897, 7.676], [6.35, 2.42, 11.084], [2.315, 1.632, 12.126], [9.927, 5.966, 6.24], [1.153, 6.205, 8.238], [5.498, 7.273, 11.128], [7.592, 0.254, 5.429], [1.493, 9.751, 12.703], [3.555, 4.084, 8.184], [7.631, 1.467, 10.672], [5.858, 3.328, 17.552], [6.779, 3.661, 11.989], [1.278, 1.56, 10.882], [6.264, 4.364, 6.425], [4.157, 6.297, 11.219], [9.618, 10.244, 9.749], [0.034, 5.96, 10.544], [4.898, 4.13, 9.097], [10.185, 1.656, 11.353], [6.743, 2.852, 5.975], [3.355, 4.049, 6.558], [3.944, 4.117, 15.85], [0.94, 9.397, 7.808], [4.732, 4.597, 5.869], [8.635, 9.6, 5.957], [7.481, 8.506, 9.846], [4.51, 9.435, 21.765], [2.872, 1.851, 17.631], [9.812, 9.436, 14.037], [8.27, 4.145, 19.829], [7.901, 6.172, 15.623], [7.279, 0.689, 23.524], [1.981, 9.433, 21.559], [0.739, 2.435, 23.147], [7.278, 7.691, 23.536], [3.168, 7.697, 19.859], [7.278, 4.184, 23.531], [4.835, 4.189, 23.573], [9.472, 7.39, 18.383], [4.835, 7.683, 23.576], [4.514, 2.437, 21.76], [0.056, 5.65, 18.652], [8.389, 0.639, 19.949], [4.983, 0.973, 16.15], [6.043, 5.425, 15.871], [7.876, 5.996, 17.853], [5.984, 2.436, 23.153], [9.757, 9.435, 21.768], [1.976, 2.289, 19.31], [2.948, 9.46, 17.72], [6.796, 2.612, 19.546], [4.836, 0.688, 23.576], [7.23, 5.944, 21.575], [5.982, 9.435, 23.157], [0.688, 0.497, 19.569], [8.532, 9.374, 18.004], [6.71, 1.929, 16.205], [0.733, 5.936, 23.149], [9.653, 0.802, 18.344], [6.95, 9.485, 19.366], [0.632, 8.022, 19.278], [3.395, 7.685, 22.044], [5.978, 5.936, 23.157], [7.404, 5.576, 13.796], [9.564, 7.395, 16.346], [8.642, 7.687, 22.058], [4.339, 7.759, 15.913], [7.228, 9.437, 21.571], [1.877, 6.058, 19.32], [4.512, 5.938, 21.756], [10.091, 4.189, 23.578], [5.706, 4.157, 20.045], [2.032, 7.689, 23.523], [3.23, 0.653, 19.933], [9.758, 5.939, 21.763], [6.666, 5.846, 19.566], [1.972, 9.475, 19.511], [7.343, 8.12, 15.258], [3.398, 4.187, 22.041], [5.681, 9.3, 17.633], [0.239, 2.586, 18.307], [1.985, 2.438, 21.559], [4.972, 5.739, 18.113], [2.032, 4.182, 23.516], [8.961, 9.314, 15.775], [3.4, 0.686, 22.042], [8.646, 4.188, 22.056], [10.092, 0.687, 23.576], [9.761, 2.439, 21.764], [0.737, 9.433, 23.148], [8.288, 7.635, 19.965], [8.649, 0.687, 22.053], [2.032, 0.684, 23.512], [5.801, 7.715, 19.534], [4.331, 7.745, 17.98], [1.982, 5.942, 21.563], [10.089, 7.684, 23.58], [7.234, 2.441, 21.57], [2.546, 6.565, 17.529], [3.963, 5.897, 12.76], [5.925, 0.798, 19.242], [7.573, 0.254, 15.583], [6.617, 2.912, 14.58], [5.624, 9.387, 15.384], [3.427, 2.186, 15.839], [9.302, 4.107, 17.818], [2.639, 6.932, 15.625], [8.949, 4.387, 15.68], [0.296, 7.386, 12.738], [8.497, 3.7, 13.535], [8.12, 2.146, 17.773], [1.839, 10.002, 16.084], [5.473, 4.69, 13.789], [2.674, 0.718, 14.634], [0.017, 10.415, 16.713], [4.324, 0.513, 18.1]]}, "structure_after_r2SCAN": {"cell_angstrom": [10.5, 10.5, 29.0], "elements": "O O O O Si O O Si Si Si O O Si O O O O Si Si O O O O O Si Si O Si O O O O O Si Si Si O Si Si Si Si O O O O O O Si O O O O O O O O O O Si Si Si O O Si O O Si O O O Si O O O O O Hf O O Hf O O O O Hf O O O O O O O Hf O Hf O Hf O O Hf O O Hf Hf Hf Hf O Hf Hf O O Hf O O Hf O O O O O O Hf Hf O Hf O O O O O Hf Hf Hf O O Hf O Hf O O Hf O O O O O O O O Dy Mg Dy Mg O O Dy O Mg Dy O O Mg", "tags": "101101000001100010010001011001010111111110001101100101011110111010010001211112222122122111112211122211121112211212122121211121121212222212211222111111111111111111", "positions_angstrom": [[2.656, 6.63, 10.435], [8.428, 9.501, 7.566], [1.304, 2.644, 9.714], [1.176, 8.26, 14.877], [6.46, 1.243, 6.09], [8.114, 6.978, 11.731], [7.334, 5.438, 5.807], [0.918, 10.482, 6.604], [5.293, 10.36, 8.335], [8.407, 6.592, 6.265], [3.147, 2.494, 6.173], [2.058, 3.843, 19.591], [6.862, 7.893, 11.218], [2.041, 4.934, 6.143], [6.105, 4.55, 8.056], [6.341, 0.931, 7.682], [5.047, 10.227, 9.956], [0.314, 2.493, 8.417], [7.405, 8.448, 8.262], [1.572, 0.148, 10.081], [0.814, 1.424, 7.326], [8.409, 8.034, 5.435], [5.873, 8.886, 7.873], [4.613, 4.956, 10.41], [0.693, 5.272, 7.011], [5.166, 10.23, 11.589], [5.42, 1.278, 11.966], [3.574, 0.929, 6.218], [9.287, 2.164, 8.81], [5.366, 2.679, 9.703], [3.861, 0.274, 7.694], [3.86, 9.918, 12.574], [2.281, 0.068, 5.706], [0.555, 9.607, 9.371], [4.666, 4.342, 16.721], [9.605, 6.225, 11.871], [9.605, 4.835, 12.625], [1.154, 6.66, 9.788], [9.057, 1.191, 10.103], [0.35, 8.572, 13.509], [2.425, 0.136, 13.018], [7.872, 6.982, 7.757], [10.147, 10.115, 5.655], [5.003, 0.852, 5.42], [6.367, 9.226, 12.101], [0.677, 8.177, 10.008], [0.218, 3.897, 7.676], [6.264, 2.284, 10.996], [2.183, 1.535, 12.162], [9.927, 5.966, 6.24], [1.153, 6.205, 8.238], [5.377, 7.247, 10.968], [7.592, 0.254, 5.429], [1.251, 9.604, 12.628], [3.555, 4.084, 8.184], [7.548, 1.349, 10.578], [5.446, 3.055, 17.388], [6.682, 3.517, 11.901], [1.199, 1.513, 10.876], [6.264, 4.364, 6.425], [4.063, 6.267, 11.184], [9.579, 10.215, 9.704], [-0.078, 5.877, 10.489], [4.898, 4.13, 9.097], [10.105, 1.607, 11.327], [6.743, 2.852, 5.975], [3.355, 4.049, 6.558], [3.528, 3.807, 15.684], [0.94, 9.397, 7.808], [4.732, 4.597, 5.869], [8.635, 9.6, 5.957], [7.459, 8.505, 9.851], [3.922, 9.072, 21.657], [2.319, 1.457, 17.49], [9.445, 9.264, 13.885], [7.702, 3.812, 19.72], [7.488, 5.915, 15.539], [6.691, 0.326, 23.416], [1.394, 9.07, 21.45], [0.151, 2.072, 23.039], [6.691, 7.328, 23.428], [2.638, 7.342, 19.756], [6.691, 3.821, 23.422], [4.248, 3.826, 23.465], [8.959, 7.073, 18.278], [4.248, 7.32, 23.468], [3.927, 2.074, 21.652], [-0.473, 5.313, 18.557], [7.845, 0.268, 19.844], [4.566, 0.69, 16.073], [5.63, 5.124, 15.682], [7.384, 5.688, 17.735], [5.396, 2.073, 23.045], [9.17, 9.072, 21.659], [1.443, 1.931, 19.194], [2.457, 9.124, 17.638], [6.241, 2.272, 19.428], [4.249, 0.325, 23.468], [6.642, 5.581, 21.467], [5.395, 9.072, 23.048], [0.161, 0.136, 19.462], [8.031, 9.039, 17.879], [6.296, 1.622, 16.056], [0.146, 5.573, 23.041], [9.127, 0.455, 18.257], [6.439, 9.137, 19.254], [0.115, 7.678, 19.167], [2.808, 7.323, 21.936], [5.391, 5.574, 23.048], [7.124, 5.328, 13.692], [9.136, 7.129, 16.239], [8.055, 7.324, 21.95], [3.874, 7.448, 15.834], [6.641, 9.074, 21.463], [1.348, 5.709, 19.199], [3.925, 5.575, 21.648], [9.504, 3.826, 23.47], [5.141, 3.81, 19.9], [1.444, 7.326, 23.414], [2.689, 0.305, 19.826], [9.171, 5.576, 21.655], [6.135, 5.492, 19.443], [1.454, 9.12, 19.41], [6.906, 7.836, 15.137], [2.811, 3.824, 21.933], [5.187, 8.981, 17.54], [-0.293, 2.25, 18.242], [1.398, 2.075, 21.45], [4.513, 5.424, 17.933], [1.445, 3.82, 23.408], [8.545, 9.031, 15.614], [2.813, 0.323, 21.934], [8.059, 3.825, 21.948], [9.504, 0.324, 23.468], [9.174, 2.076, 21.656], [0.15, 9.07, 23.04], [7.753, 7.3, 19.852], [8.062, 0.324, 21.945], [1.444, 0.321, 23.404], [5.275, 7.367, 19.431], [3.828, 7.414, 17.88], [1.395, 5.579, 21.455], [9.502, 7.321, 23.472], [6.647, 2.079, 21.461], [2.041, 6.224, 17.418], [3.888, 5.913, 12.729], [5.383, 0.458, 19.179], [7.127, -0.072, 15.479], [6.366, 2.641, 14.455], [5.165, 9.075, 15.304], [3.028, 1.925, 15.777], [8.782, 3.773, 17.737], [2.128, 6.723, 15.533], [8.622, 4.178, 15.602], [0.093, 7.224, 12.693], [8.302, 3.508, 13.496], [7.62, 1.799, 17.672], [1.398, 9.872, 16.069], [5.218, 4.396, 13.585], [2.325, 0.489, 14.592], [-0.482, 10.156, 16.603], [3.827, 0.17, 18.001]]}, "notes_on_the_results": {"known_limit": "Where our DFT code holds a lanthanide's 4f shell in the core, it uses pslibrary's PAW files with an added f projector. That projector was set by agreement with VASP, so a repeat in VASP isn't wholly independent. "}, "run_times": ["melt and quench of 2 cells with the learned potential PET-MAD, 64 runs (162 atoms): 2,444 to 7,464 s each on 4 vCPUs (AMD EPYC, Intel Xeon).", "r²SCAN relaxation in our DFT code, 128 runs (162 atoms): 111 to 1,557 s each on 16 vCPUs (AMD EPYC, Intel Xeon).", "HSE06 single point in our DFT code, 4 runs (162 atoms): 434 to 1,188 s each on 16 vCPUs (AMD EPYC, Intel Xeon)."]}